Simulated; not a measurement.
{"formula": "Zr3PS3", "space_group": "I4_132", "property": "elastic stiffness", "method": {"name": "r²SCAN, from the stresses under strains of about 1% with the atoms relaxed, at 0 K", "program": "dft", "known_error": "In our tests of r²SCAN on semiconductors and insulators without moments, the bulk modulus was typically 6% from the measured one (167 crystals), and the shear modulus 4%, mostly too high (57). The strained cells have tetrahedra with Blöchl's correction."}, "notes": ["The constants are the independent ones, in Voigt's notation.", "The first three moduli are a polycrystal's, as Hill's means of Reuss's and Voigt's bounds, and they give the sound speeds and the Debye temperature. The hydrostatic bulk modulus is a single crystal's, in the limit of zero pressure. The minimum conductivity is Cahill's estimate of what vibrations alone would carry in the same solid fully disordered, at high temperature, and isn't the crystal's.", "An elastically stable crystal can still have unstable vibrations."], "caution": "The crystal's structure or ground state is in some doubt; see the notes after the results.", "values": {"bulk_modulus_GPa": 85.6, "shear_modulus_GPa": 60.1, "young_modulus_GPa": 146, "poisson_ratio": 0.22, "elastically_stable": true, "elastic_constants_GPa": {"C11": 210, "C12": 23.3, "C44": 44.4}, "density_g_per_cm3": 4.7, "hydrostatic_bulk_modulus_GPa": 85.6, "bulk_modulus_bounds_GPa": [85.6, 85.6], "shear_modulus_bounds_GPa": [56.2, 64.0], "universal_anisotropy_index": 0.7, "bulk_over_shear_modulus": 1.42, "young_moduli_along_x_y_z_GPa": [206, 206, 206], "linear_compressibilities_along_x_y_z_per_TPa": [3.89, 3.89, 3.89], "longitudinal_sound_speed_km_per_s": 5.94, "transverse_sound_speed_km_per_s": 3.57, "mean_sound_speed_km_per_s": 3.95, "debye_temperature_K": 432, "minimum_lattice_thermal_conductivity_W_per_m_K": 0.98}, "structure": {"cell": {"a": 10.423}, "sites": [["Zr", "24g", 0.125, 0.12, 0.37], ["P", "8a", 0.125, 0.125, 0.125], ["S", "24h", 0.125, 0.3762, 0.8738]], "relaxed_in": "r²SCAN", "starting_structure": "a calculated one from the Alexandria database"}, "ground_state": {"method": "r²SCAN", "program": "dft", "energy_above_hull_meV_per_atom": 0, "magnetic_order": "none"}, "notes_on_the_results": {"notes": ["The remaining notes are on the crystal's structure and ground state.", "In r²SCAN, a gap as narrow as this crystal's is often half the real one, or less."]}, "run_times": {"this_property": ["r²SCAN relaxation in a fixed cell for the elastic constants, 2 runs (28 atoms, 8×8×8 k-mesh): 1.7 min (5 steps) and 1.7 min (6 steps) on 16 vCPUs (AMD EPYC)."]}}